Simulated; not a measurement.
{"film": "amorphous SiO₂ with one OH group to six Si", "guest": "Ba", "charge": "+2", "method": "Plane-wave PAW DFT in our DFT code, at Γ, in fixed periodic cells with one added atom of the guest. Many starts were proposed by a learned potential, and r²SCAN found every structure here, with a cutoff of 330 eV, coarse grids and a held total spin. Energies are single points at those structures, with a free spin and the program's search for lower electronic states, in r²SCAN, r²SCAN+rVV10 and PBEsol at 570 eV, and in HSE06 and DD-PBE0 at 510 eV. (The cutoffs are smooth, and the program's warnings quote their upper ends, 10% higher.) Another method may prefer another site, spin or path than r²SCAN's. DD-PBE0 is PBE0 with 1/ε∞ of exact exchange, here 0.47. A full shell with a wide gap was tested for a magnetic state only in r²SCAN. There is no spin–orbit coupling, and no thermal or zero-point term. A cell's highest filled and lowest empty Kohn–Sham levels are given where they lie at the guest, shifted for its images, which can put them outside the gap.", "cells": "The film is modelled by 5 periodic cells, with no surface, which were chosen from 12 for a low energy and a wide gap. Each was built from chosen groups, with no dangling bond, by Wooten, Winer and Weaire's bond switching on our own rough springs, at a chosen 2.15 g/cm³, so its chemistry is assumed, and a deposited film has more defects. The learned potential PET-MAD-S 1.6 then relaxed each, with or without a brief anneal, and kept whichever of 60 or more local disturbances lowered it, and r²SCAN+rVV10 relaxed it to zero stress. This record uses 3 of them.", "check_against_measurements": "This film and charge haven't been checked. In the method's main check, which it missed, singly charged ions' barriers in SiO₂ and As₂Se₃ were about a quarter too low. Six looser comparisons were from 56% too low to 31% too high, and four disputed or doubtful measurements were missed by factors of 2 to 9.", "known_errors": "Cells' barriers scatter by a median 21% of their mean. A missed chain leaves a barrier too high, and a missed site too low. Searched twice as hard from another seed, 11 barriers under 2.8 eV moved by a mean of 7% (37% at worst). Higher ones are usually too high: 11 moved by a mean of 12% (39% at worst), mostly downwards. The RPA, at r²SCAN's structures, differed from 113 full shells' barriers by a mean of 4%, and VASP's r²SCAN from 14 barriers by 1%. In cells four times as large, 9 barriers at charge +1 moved by a mean of 1.4%, and 3 other saddles weren't found again. Real films have rarer and deeper traps, and other defects, than a few small cells do.", "film_alone": {"atoms_in_a_cell": {"Si": 36, "O": 75, "H": 6}, "density_g_per_cm3": 2.2, "r²SCAN_permittivity_at_Γ_as_a_median_of_three_cells": {"static": 3.94, "optical": 2.13}, "gap_at_Γ_eV": {"r²SCAN": 6.36, "r²SCAN+rVV10": 6.23, "PBEsol": 5.64, "HSE06": 7.5, "DD-PBE0": 10.59}}, "definitions": "A cell's barrier is the highest top on the lowest chain of hops found that takes the guest from its lowest site to a site at least 10 Å away, and counts from the lowest site. The search, in r²SCAN, pulled the guest from the low sites in many directions, ran elastic bands between some of them, converged the saddles that mattered, and relaxed to both sides of each. The other methods were run only at the first site and r²SCAN's one or two highest tops, so they can miss their own highest. It's that atom's own barrier, with no field and no other defect. The charge is the whole cell's, and the barrier has no correction for its images. The film's strain energy is that of its atoms as they stand, with the guest taken away, over the untouched film. Its lasting change compares the last site with the first, each emptied and relaxed. Two of the film's atoms count as bonded up to 0.33 Å over their covalent radii's sum, unless both are Si, Ge, B or P and they share two or more N, O or C neighbours. A bond is listed as broken or made only if their distance also changes by over 0.5 Å, and a metal's contacts with metals, Si or Ge aren't listed.", "this_charge's_mean_energy_over_the_stablest_at_mid-gap_eV": {"r²SCAN": 0.0, "HSE06": 0.0}, "mean_barrier_eV": {"r²SCAN": 1.49, "r²SCAN+rVV10": 1.47, "PBEsol": 1.37, "HSE06": 1.5, "DD-PBE0": 1.52}, "methods_spread_percent_of_r²SCAN's": 10, "methods_agree_on_the_cells'_order": true, "rates": {"about": "log₁₀ of the rate a second of such a move, from each method's mean barrier, with an assumed prefactor of 10¹³ a second, no field, and the film and the charge unchanged. An error of 0.2 eV is 1.5 powers of ten at 400 °C.", "100 °C": {"r²SCAN": -7.1, "r²SCAN+rVV10": -6.9, "PBEsol": -5.5, "HSE06": -7.3, "DD-PBE0": -7.5, "r²SCAN's_slowest_and_fastest_cells": [-16.3, -1.6]}, "400 °C": {"r²SCAN": 1.8, "r²SCAN+rVV10": 2.0, "PBEsol": 2.7, "HSE06": 1.8, "DD-PBE0": 1.6, "r²SCAN's_slowest_and_fastest_cells": [-3.2, 4.9]}}, "by_cell": {"cell 1": {"search": "258 pulls and 10 bands met 32 sites and 16 converged saddles, in 6,934 force calls, of which the last 3,641 gained little or nothing.", "barrier_eV": {"r²SCAN": 1.21, "r²SCAN+rVV10": 1.23, "PBEsol": 1.14, "HSE06": 1.15, "DD-PBE0": 1.21}, "r²SCAN": {"lowest_site": {"film's_bonds_changed": "none", "neighbours_Å": "O 2.74, O 2.76, O 2.81, O 2.83, O 3.01, O 3.03, O 3.04, O 3.24", "guest's_Bader_charge_e": 1.74, "cell's_moment_μB": 0, "film's_strain_energy_eV": 1.25, "atoms_within_3.6_Å_of_the_guest_xyz": "O 2.11 0.33 1.71; O -0.15 -1.63 2.22; O -1.74 0.72 2.09; O 1.52 -2.27 -0.74; O 0.99 2.80 -0.50; O -1.01 -2.76 -0.74; O -0.96 2.03 -2.04; H 1.79 0.96 2.38; O -3.22 0.39 0.03; H 0.30 -1.25 2.99; H -1.77 1.65 2.37; Si -3.10 -0.03 1.59; O -2.71 -1.61 1.62; Si -0.42 3.34 -1.19"}, "highest_top": {"distance_from_the_lowest_site_Å": 6.1, "film's_bonds_changed_since_then": "none", "neighbours_Å": "O 2.68, O 2.77, O 2.79, O 2.80, O 3.13, O 3.23", "guest's_Bader_charge_e": 1.76, "cell's_moment_μB": 0, "film's_strain_energy_eV": 1.2, "atoms_within_3.6_Å_of_the_guest_xyz": "O 2.31 1.33 -0.24; O -2.55 -1.09 -0.08; O -2.43 1.36 -0.03; O -0.71 -2.57 -0.88; O 2.56 -0.44 1.75; O -1.12 2.30 -1.97; Si -3.38 0.15 0.54; Si -2.16 -2.66 -0.10; Si 3.39 0.64 0.82"}, "hops": [{"top_eV": 0.62, "top_is": "the highest point of a pull or a band, as no saddle converged", "neighbours_at_the_top_Å": "O 2.63, O 2.71, O 2.78, O 2.84, O 2.86, O 3.00, O 3.27, O 3.31", "next_site_eV": 0.0, "neighbours_there_Å": "O 2.73, O 2.74, O 2.81, O 2.89, O 2.96, O 3.02, O 3.08, O 3.33", "guest_moves_Å": 0.1, "film's_largest_move_Å": 1.2}, {"top_eV": 0.9, "neighbours_at_the_top_Å": "O 2.73, O 2.75, O 2.82, O 2.96, O 3.24", "next_site_eV": 0.72, "neighbours_there_Å": "O 2.73, O 2.79, O 2.86, O 2.97, O 3.00, O 3.15, O 3.36", "guest_moves_Å": 4.3, "film's_largest_move_Å": 1.0}, {"top_eV": 1.08, "neighbours_at_the_top_Å": "O 2.80, O 2.80, O 2.86, O 3.05", "next_site_eV": 0.94, "neighbours_there_Å": "O 2.78, O 2.84, O 2.89, O 2.95, O 3.02, O 3.08, O 3.16", "guest_moves_Å": 4.4, "film's_largest_move_Å": 0.9, "lesser_sites_passed": 1}, {"top_eV": 1.21, "neighbours_at_the_top_Å": "O 2.68, O 2.77, O 2.79, O 2.80, O 3.13, O 3.23", "next_site_eV": 0.51, "neighbours_there_Å": "O 2.71, O 2.77, O 2.83, O 2.84, O 2.85, O 2.86, O 2.99", "guest_moves_Å": 3.3, "film's_largest_move_Å": 1.2}, {"top_eV": 1.13, "neighbours_at_the_top_Å": "O 2.62, O 2.77, O 2.88, O 2.96, O 3.10", "next_site_eV": 0.24, "neighbours_there_Å": "O 2.72, O 2.86, O 2.92, O 3.00, O 3.08, O 3.12, O 3.21, O 3.29, O 3.35", "guest_moves_Å": 4.1, "film's_largest_move_Å": 1.1}], "film's_bonds_changed_at_the_end": "none", "lasting_change_in_the_film_eV": -0.04}}, "cell 2": {"search": "172 pulls and 5 bands met 61 sites and 19 converged saddles, in 5,601 force calls, of which the last 3,838 gained little or nothing.", "barrier_eV": {"r²SCAN": 1.08, "r²SCAN+rVV10": 1.05, "PBEsol": 1.02, "HSE06": 1.16, "DD-PBE0": 1.18}, "r²SCAN": {"lowest_site": {"film's_bonds_changed": "none", "neighbours_Å": "O 2.64, O 2.76, O 2.85, O 2.89, O 2.98, O 3.06, O 3.17", "guest's_Bader_charge_e": 1.77, "cell's_moment_μB": 0, "film's_strain_energy_eV": 1.15, "atoms_within_3.6_Å_of_the_guest_xyz": "O 0.61 -0.63 -2.49; O -0.44 -1.39 2.35; O -2.03 1.63 -1.15; O -1.69 1.95 1.28; H -0.23 -0.38 -2.93; O 0.04 -2.96 0.33; O -2.33 -1.57 -1.21; O 2.65 1.62 0.63; Si -0.26 -3.00 1.94"}, "highest_top": {"distance_from_the_lowest_site_Å": 10.7, "film's_bonds_changed_since_then": "none", "neighbours_Å": "O 2.52, O 2.64, O 2.76, O 2.76, O 3.06", "guest's_Bader_charge_e": 1.76, "cell's_moment_μB": 0, "film's_strain_energy_eV": 1.35, "atoms_within_3.6_Å_of_the_guest_xyz": "O 2.16 0.40 -1.23; O -1.93 0.74 1.65; O 0.02 -0.43 2.72; O 0.14 0.27 -2.74; O -2.67 1.35 -0.67; H 3.12 0.54 -1.10; Si 1.74 0.61 -2.82; Si -3.27 0.70 0.70; Si -1.46 0.16 3.11"}, "hops": [{"top_eV": 0.86, "neighbours_at_the_top_Å": "O 2.62, O 2.67, O 2.87, O 3.09, O 3.12, O 3.27", "next_site_eV": 0.39, "neighbours_there_Å": "O 2.76, O 2.84, O 2.85, O 2.90, O 2.92, O 2.96, O 2.96", "guest_moves_Å": 3.7, "film's_largest_move_Å": 1.6, "lesser_sites_passed": 2}, {"top_eV": 0.62, "neighbours_at_the_top_Å": "O 2.78, O 2.79, O 2.85, O 2.90, O 2.95, O 2.99", "next_site_eV": 0.44, "neighbours_there_Å": "O 2.68, O 2.70, O 2.72, O 2.79, O 2.85, O 2.99, O 3.10, O 3.19, O 3.25", "guest_moves_Å": 2.7, "film's_largest_move_Å": 1.9, "lesser_sites_passed": 1}, {"top_eV": 0.99, "neighbours_at_the_top_Å": "O 2.51, O 2.66, O 2.70, O 2.81, O 3.13", "next_site_eV": 0.41, "neighbours_there_Å": "O 2.71, O 2.81, O 2.88, O 2.96, O 3.01, O 3.02, O 3.03, O 3.12", "guest_moves_Å": 3.1, "film's_largest_move_Å": 1.8, "lesser_sites_passed": 1}, {"top_eV": 0.81, "neighbours_at_the_top_Å": "O 2.58, O 2.78, O 3.09, O 3.20, O 3.29", "next_site_eV": 0.52, "neighbours_there_Å": "O 2.81, O 2.83, O 2.86, O 2.89, O 3.02, O 3.08, O 3.19", "guest_moves_Å": 0.5, "film's_largest_move_Å": 2.9, "lesser_sites_passed": 2}, {"top_eV": 0.82, "neighbours_at_the_top_Å": "O 2.58, O 2.81, O 3.07, O 3.15, O 3.38", "next_site_eV": 0.68, "neighbours_there_Å": "O 2.70, O 2.79, O 2.92, O 3.01, O 3.11, O 3.20", "guest_moves_Å": 2.4, "film's_largest_move_Å": 1.2}, {"top_eV": 1.08, "neighbours_at_the_top_Å": "O 2.52, O 2.64, O 2.76, O 2.76, O 3.06", "next_site_eV": 0.61, "neighbours_there_Å": "O 2.58, O 2.61, O 2.71, O 2.88, O 2.93, O 2.94, O 3.00, O 3.02", "guest_moves_Å": 2.9, "film's_largest_move_Å": 1.4}], "film's_bonds_changed_at_the_end": "none", "lasting_change_in_the_film_eV": -0.08}}, "cell 3": {"search": "142 pulls and 4 bands met 43 sites and 14 converged saddles, in 6,040 force calls, of which the last 4,026 gained little or nothing.", "barrier_eV": {"r²SCAN": 2.17, "r²SCAN+rVV10": 2.14, "PBEsol": 1.96, "HSE06": 2.18, "DD-PBE0": 2.18}, "r²SCAN": {"lowest_site": {"film's_bonds_changed": "none", "neighbours_Å": "O 2.68, O 2.69, O 2.83, O 2.85, O 2.92, O 2.97, O 3.11", "guest's_Bader_charge_e": 1.75, "cell's_moment_μB": 0, "film's_strain_energy_eV": 1.07, "atoms_within_3.6_Å_of_the_guest_xyz": "O 2.04 -1.17 1.28; O -1.14 -2.41 -0.32; O -1.02 -1.61 2.09; O 0.17 2.73 -0.81; O -1.69 2.25 0.80; O 2.86 0.79 -0.04; O -2.84 0.75 -1.02; H -0.70 -3.05 -0.90; Si -0.46 3.31 0.59; H 2.18 -2.01 1.76; Si -1.57 -2.89 1.20"}, "highest_top": {"distance_from_the_lowest_site_Å": 6.1, "film's_bonds_changed_since_then": "none", "neighbours_Å": "O 2.47, O 2.50, O 2.71, O 2.82, O 3.04, O 3.05, O 3.12, O 3.31", "guest's_Bader_charge_e": 1.69, "cell's_moment_μB": 0, "film's_strain_energy_eV": 1.89, "atoms_within_3.6_Å_of_the_guest_xyz": "O -0.14 -1.80 -1.68; O -0.03 2.50 0.07; O 1.34 -1.04 2.12; O 1.35 1.51 1.96; O 2.28 0.92 -1.78; O 0.58 -2.95 0.50; O -1.58 0.10 -2.69; Si 1.01 0.31 3.00; Si -1.63 -1.50 -2.35; O -0.61 0.28 3.24; Si 1.14 2.93 1.17; O -2.73 -1.59 -1.15; H 2.05 1.83 -2.04; Si 0.55 -3.21 -1.13; Si -1.51 3.11 -0.33; Si 1.06 -2.67 2.06; O -2.66 2.32 0.50"}, "hops": [{"top_eV": 1.25, "neighbours_at_the_top_Å": "O 2.56, O 2.65, O 2.72, O 2.95, O 2.97, O 3.10", "next_site_eV": 0.81, "neighbours_there_Å": "O 2.61, O 2.72, O 2.73, O 2.79, O 2.84, O 3.00, O 3.16, O 3.17", "guest_moves_Å": 3.2, "film's_largest_move_Å": 2.3, "lesser_sites_passed": 1}, {"top_eV": 1.38, "top_is": "the highest point of a pull or a band, as no saddle converged", "neighbours_at_the_top_Å": "O 2.46, O 2.59, O 2.66, O 2.72, O 2.87, O 2.99, O 3.15, O 3.38", "next_site_eV": 0.97, "neighbours_there_Å": "O 2.56, O 2.64, O 2.65, O 2.91, O 2.93, O 3.10, O 3.11, O 3.11, O 3.31, O 3.32", "guest_moves_Å": 3.0, "film's_largest_move_Å": 2.1, "lesser_sites_passed": 1}, {"top_eV": 2.17, "neighbours_at_the_top_Å": "O 2.47, O 2.50, O 2.71, O 2.82, O 3.04, O 3.05, O 3.12, O 3.31", "next_site_eV": 0.42, "neighbours_there_Å": "O 2.73, O 2.75, O 2.81, O 2.85, O 2.88, O 3.06, O 3.14", "guest_moves_Å": 5.1, "film's_largest_move_Å": 1.7}, {"top_eV": 1.04, "neighbours_at_the_top_Å": "O 2.61, O 2.69, O 2.85, O 2.95, O 2.99, O 3.20", "next_site_eV": 0.02, "neighbours_there_Å": "O 2.73, O 2.76, O 2.77, O 2.98, O 3.01, O 3.06, O 3.14, O 3.29, O 3.38", "guest_moves_Å": 3.9, "film's_largest_move_Å": 1.0}], "film's_bonds_changed_at_the_end": "none", "lasting_change_in_the_film_eV": -0.05}}}, "run_times": ["further relaxations at one charge, in r²SCAN at the searches' cutoff, in our DFT code, 3 runs (118 atoms): 44 to 66 s each on one H100.", "a stretch of the search for hops, in r²SCAN at the searches' cutoff, in our DFT code, 3 runs (118 atoms): 579 to 764 s each on one H100.", "single points in r²SCAN, with the search for lower states, in our DFT code, 12 runs (117 to 118 atoms): 113 to 407 s each on 8 vCPUs (AMD EPYC 9755).", "single points in r²SCAN, then r²SCAN+rVV10, then PBEsol, with the search for lower states, in our DFT code, 8 runs (118 atoms): 95 to 133 s each on 8 vCPUs (AMD EPYC 9755).", "single points in HSE06, then DD-PBE0, with the search for lower states, in our DFT code, 8 runs (118 atoms): 14 to 21 s each on one H100.", "relaxations of the film with the guest taken out, in r²SCAN at the searches' cutoff, in our DFT code, 3 runs (117 atoms): 312 to 385 s each on 4 vCPUs (AMD EPYC 9755)."]}